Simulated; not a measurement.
{"formula": "Ca2Pd6P3", "space_group": "P-62m", "property": "electric field gradients and quadrupole couplings", "method": {"name": "r²SCAN", "program": "dft", "known_error": "In our tests on 74 crystals, 83 quadrupole couplings of various elements lay typically 10% from the measured ones, and within 25% four times in five, though small ones can be far off."}, "notes": ["The gradients are for atoms at rest. Vzz is the tensor's principal value of largest size. A coupling is the size of eQVzz/h, for the isotope's tabulated quadrupole moment Q (Stone, IAEA, INDC(NDS)-0833, 2021). A site's number counts its element's sites in the structure's order."], "caution": "Some of these results are doubtful; see the notes after them.", "structure": {"cell": {"a": 7.188, "c": 4.229}, "sites": [["Ca", "2c", "1/3", "2/3", 0], ["Pd", "3f", 0.2179, 0, 0], ["Pd", "3g", 0.6966, 0, 0.5], ["P", "3g", 0.3666, 0, 0.5]], "relaxed_in": "r²SCAN", "starting_structure": "a calculated one from the Open Quantum Materials Database"}, "values": {"sites": {"Ca": {"Vzz_1e21_V_per_m2": 1.3, "asymmetry": 0.0, "Vzz_axis": "along c", "isotope": "43Ca", "quadrupole_coupling_size_MHz": 1.29, "highest_NQR_line_MHz": 0.275}, "Pd1": {"Vzz_1e21_V_per_m2": null}, "Pd2": {"Vzz_1e21_V_per_m2": null}, "P": {"Vzz_1e21_V_per_m2": 0.63, "asymmetry": 0.26}}}, "ground_state": {"method": "r²SCAN", "program": "dft", "energy_above_hull_meV_per_atom": 14, "magnetic_order": "none"}, "notes_on_the_results": {"notes": ["In 10²¹ V/m², Vzz comes out as +6.1 (asymmetry 0.80) at Pd1 and +0.24 (asymmetry 0.08) at Pd2. That isn't given as a value, since it's what is left of large parts that cancel, on which our codes have disagreed.", "At P, a coarser mesh of k-points may change the gradient by up to a quarter, or by 0.04 × 10²¹ V/m² where it is small."]}, "run_times": {"this_property": ["r²SCAN single point with electric field gradients (11 atoms, 1,215 k-points): 14 s on 16 vCPUs (AMD EPYC).", "r²SCAN single point with electric field gradients (11 atoms, 588 k-points): 31 s on 4 vCPUs (AMD EPYC).", "Together these used 5.8 vCPU-minutes."]}}